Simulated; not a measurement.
{"formula": "Cs2PdCl4", "space_group": "P4/mmm", "property": "band gap under pressure", "method": {"name": "r²SCAN+rVV10, from cells of slightly less and more volume with the shape and atoms relaxed, at 0 K", "program": "dft", "known_error": "In our tests of r²SCAN on nine mostly stiff crystals without moments, the gap's dE/d ln V was on average 1.0 eV from the measured one and its dE/dP 7 meV per GPa, though a soft crystal's error per GPa can be many times that."}, "notes": ["The remaining notes are on the crystal's structure and ground state.", "In our tests on compounds of Rh, Ir, Pd, Pt or Au with oxygen or a halogen, the gap in r²SCAN+rVV10 was typically 30 to 50% narrower than HSE06's, which may itself be too wide."], "caution": "Some of these results are doubtful; see the notes after them.", "structure": {"cell": {"a": 7.396, "c": 4.604}, "sites": [["Cs", "2e", 0, 0.5, 0.5], ["Pd", "1a", 0, 0, 0], ["Cl", "4j", 0.2218, 0.2218, 0]], "relaxed_in": "r²SCAN+rVV10", "starting_structure": "a measured one from the Crystallography Open Database"}, "values": {"gap_slope_with_pressure_meV_per_GPa": -34.1, "gap_slope_with_log_volume_eV": 0.44, "least_direct_gap_slope_with_log_volume_eV": 0.44, "hydrostatic_bulk_modulus_GPa": 12.8}, "ground_state": {"method": "r²SCAN+rVV10", "program": "dft", "energy_above_hull_meV_per_atom": 8, "band_gap_eV": 1.97, "magnetic_order": "none"}, "notes_on_the_results": {"notes": ["With 2% less and more volume (steps of 0.02 in ln V), and the shape and atoms relaxed, the pressure changes by +0.27 and −0.24 GPa, which is a bulk modulus of 12.8 GPa. Each 1% of volume changes a by 0.45% and c by 0.10%.", "The r²SCAN+rVV10 gap changes by −9 meV when squeezed and by +8 meV when stretched, so dE/d ln V is 0.44 eV and dE/dP is −34.1 meV per GPa.", "The gap stays direct, so the least direct gap has nearly the same slope.", "A slope of under 1 eV in the volume is within the method's error, so even its sign is unsure."]}, "run_times": {"this_property": ["r²SCAN+rVV10 relaxation in a fixed cell, 5 runs (7 atoms, 144 k-points): from 6 s (1 step) to 10 s (3 steps) on 16 vCPUs (AMD EPYC), summing to 37 s.", "r²SCAN+rVV10 single point with band energies, 3 runs (7 atoms, bands at 31 k-points): from 11 s (48 k-points) to 12 s (45 k-points) on 4 vCPUs (AMD EPYC), summing to 34 s.", "Together these used 12 vCPU-minutes."]}}